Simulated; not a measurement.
{"material": "amorphous Hf₅₆Nb₂₂La₁₆Y₆ oxide", "family": "amorphous high-κ oxides", "design": {"base": "Hf", "second": "Nb", "second_percent": 22, "third": "La", "third_percent": 16, "fourth": "Y", "fourth_percent": 6, "nitrogen": 0}, "nominal_atomic_percent": {"Hf": 18.67, "La": 5.33, "Nb": 7.33, "O": 66.67, "Y": 2.0}, "method": "One cell of this glass, which learned potentials quenched from the melt and DFT then relaxed. One cell's values scatter about the glass's. Springs kept the hot anions from pairing. So fast a quench leaves more disorder than a real glass has, and the composition may really crystallise or unmix. VASP then calculated the cells in r²SCAN+rVV10 at one k-point, without spin. A cell counts as relaxed if no force is over 0.15 eV/Å. A learned potential proposes how the ions follow a strain or a field, and directions in which it slides are pinned. That can leave one cell's modulus a fifth too high. The moduli are Voigt's averages, an upper bound. Neighbours are counted within 1.32 times the cation's usual distance to its three nearest anions, and their means are over the cations. The mean bond length averages each kind of bond's median. The formation energy is from the elements' crystals and molecules, whose runs had their own cutoff and k-meshes, with no correction. The electrons' responses are plain r²SCAN's. The spectrum is of independent electrons on a finer mesh, with the empty bands raised by HSE06's shift. Tauc's line is fitted where α is 30,000 to 200,000 per cm, and no gap is given where it ends well below the cells' lowest transitions. The index is at 633 nm, from ε∞ in a finite field, with that spectrum's dispersion.", "check_against_measurements": {"summary": "Against measurements on dense films and bulk glasses of oxides and oxynitrides, this method's mean error, and its root-mean-square error in a change, were: density 1% low and 5% (45 cases); Young's modulus 18% low and 21% (29 cases); index 1% high and 3% (34 cases); dielectric constant κ 3% low and 37% (76 cases); Tauc gap 13% low and 23% (31 cases, and 1 with no value). Over amorphous materials of all sorts, they were 1% high and 2% for 50 bond lengths, and 1% high and 13% for 53 coordination numbers. No formation energy or thermal conductivity was compared.", "properties": {"density": {"bar": "met", "least_change_taken_as_resolved": "12%"}, "Young's modulus": {"bar": "missed, with an error in a change of 21% (23% among films), against a bar of 11% and 64% for predicting no change", "least_change_taken_as_resolved": "26%"}, "refractive index": {"bar": "missed, with an error in a change of 4.1% among films, against a bar of 3.5% and 19% for predicting no change", "least_change_taken_as_resolved": "7%"}, "dielectric constant κ": {"bar": "missed, with an error in a change of 37% (45% among films), against a bar of 15% and 90% for predicting no change", "least_change_taken_as_resolved": "57%"}, "Tauc gap": {"bar": "missed, with an error in a change of 23%, against a bar of 9% and 39% for predicting no change", "least_change_taken_as_resolved": "26%"}, "mean bond length": {"bar": "missed, with an error in a change of 2.7% among films, against a bar of 2% and 22% for predicting no change", "least_change_taken_as_resolved": "4%"}, "mean coordination number": {"bar": "missed, with an error in a change of 13% (15% among films), against a bar of 10% and 69% for predicting no change", "least_change_taken_as_resolved": "17%"}}}, "atoms_in_the_cell": {"Hf": 19, "La": 5, "Nb": 7, "O": 66, "Y": 2}, "density_g_per_cm3": 7.472, "youngs_modulus_gpa": 103.262, "mean_coordination": 6.333, "mean_bond_length_angstrom": 2.155, "formation_energy_ev_per_atom": -3.548, "bulk_modulus_gpa": 90.955, "shear_modulus_gpa": 39.39, "failures": [], "structure_from_the_learned_potential": {"cubic_cell_side_angstrom": 11.014, "positions_angstrom": {"Hf": [[1.385, 3.265, 2.034], [9.99, 4.085, 4.748], [7.347, 0.013, 9.083], [0.942, 2.842, 7.755], [2.34, 7.809, 8.176], [2.155, 1.554, 4.597], [10.46, 5.711, 7.526], [4.248, 0.834, 10.307], [0.597, 0.17, 2.198], [0.102, 7.626, 4.905], [7.297, 3.135, 2.336], [5.543, 5.639, 7.926], [10.869, 6.359, 10.782], [8.225, 3.04, 7.338], [4.702, 2.497, 7.545], [5.957, 3.5, 10.504], [1.024, 10.591, 9.399], [3.514, 10.594, 6.716], [6.346, 0.027, 1.608]], "La": [[2.861, 4.93, 10.184], [3.836, 8.769, 3.741], [2.772, 5.375, 5.744], [8.085, 6.534, 1.833], [9.885, 2.8, 10.622]], "Nb": [[5.615, 8.381, 10.041], [9.161, 9.735, 0.658], [9.2, 8.545, 8.143], [8.487, 9.338, 3.946], [6.053, 8.626, 6.698], [4.428, 4.278, 2.98], [2.438, 8.554, 0.588]], "O": [[0.759, 4.28, 0.343], [6.559, 2.094, 6.643], [4.042, 2.858, 10.024], [10.401, 9.946, 8.118], [2.711, 10.608, 4.886], [1.048, 7.038, 6.787], [6.801, 4.006, 8.589], [5.712, 9.831, 8.453], [9.389, 2.388, 5.791], [3.618, 0.82, 8.355], [5.347, 10.214, 5.821], [0.949, 5.826, 9.084], [5.716, 6.861, 6.245], [4.023, 8.301, 1.438], [7.05, 8.548, 4.864], [0.561, 3.226, 3.826], [0.585, 4.349, 6.422], [1.636, 6.857, 0.766], [7.733, 3.046, 0.355], [9.648, 6.89, 9.116], [3.912, 8.557, 6.916], [4.848, 4.289, 6.635], [8.237, 9.205, 9.807], [3.53, 6.151, 7.976], [7.467, 1.234, 2.756], [4.334, 5.901, 3.752], [0.377, 0.592, 4.095], [9.36, 7.65, 3.498], [3.09, 3.477, 4.136], [8.183, 10.981, 4.896], [3.992, 1.558, 5.889], [7.842, 9.559, 7.275], [8.88, 4.821, 6.444], [10.909, 5.779, 4.418], [9.774, 10.298, 2.413], [10.173, 9.423, 5.009], [9.762, 7.942, 0.66], [3.752, 7.992, 9.886], [3.182, 4.149, 1.526], [8.017, 0.253, 0.068], [6.44, 7.476, 8.505], [2.001, 7.63, 4.404], [1.21, 8.485, 9.841], [2.746, 3.478, 7.883], [5.38, 1.678, 0.849], [5.522, 10.212, 10.87], [9.385, 5.304, 0.487], [1.72, 9.471, 2.068], [7.6, 9.313, 2.036], [1.92, 9.818, 7.745], [9.603, 7.431, 6.642], [5.189, 10.705, 3.117], [2.626, 10.615, 10.718], [8.616, 4.266, 3.246], [10.783, 10.527, 0.073], [10.097, 3.772, 8.477], [0.003, 1.92, 1.382], [0.676, 1.549, 9.311], [8.691, 1.299, 8.345], [5.991, 1.541, 9.259], [6.51, 7.487, 0.284], [1.125, 1.432, 6.413], [2.274, 1.455, 2.503], [5.91, 4.46, 1.521], [5.787, 3.087, 3.732], [5.158, 5.295, 9.95]], "Y": [[10.123, 0.331, 5.965], [6.17, 1.013, 4.743]]}}, "structure_relaxed_by_dft": {"cubic_cell_side_angstrom": 10.988, "positions_angstrom": {"Hf": [[1.395, 3.271, 2.032], [9.986, 4.069, 4.737], [7.333, 0.018, 9.083], [0.934, 2.826, 7.719], [2.309, 7.779, 8.167], [2.159, 1.559, 4.561], [10.441, 5.705, 7.504], [4.225, 0.839, 10.284], [0.586, 0.172, 2.181], [0.098, 7.597, 4.876], [7.285, 3.103, 2.337], [5.536, 5.634, 7.905], [10.851, 6.344, 10.756], [8.224, 3.033, 7.325], [4.692, 2.494, 7.527], [5.956, 3.496, 10.476], [0.987, 10.561, 9.396], [3.455, 10.584, 6.692], [6.317, 0.031, 1.608]], "La": [[2.86, 4.92, 10.142], [3.84, 8.739, 3.728], [2.767, 5.379, 5.721], [8.052, 6.478, 1.846], [9.86, 2.792, 10.593]], "Nb": [[5.569, 8.355, 10.043], [9.112, 9.687, 0.673], [9.172, 8.521, 8.115], [8.463, 9.333, 3.948], [6.018, 8.612, 6.677], [4.44, 4.292, 2.949], [2.431, 8.525, 0.58]], "O": [[0.758, 4.29, 0.338], [6.557, 2.087, 6.635], [4.049, 2.864, 9.976], [10.367, 9.933, 8.088], [2.71, 10.572, 4.841], [1.032, 7.023, 6.747], [6.787, 3.993, 8.565], [5.707, 9.792, 8.477], [9.414, 2.374, 5.807], [3.626, 0.817, 8.337], [5.32, 10.233, 5.861], [0.968, 5.851, 9.04], [5.702, 6.835, 6.219], [4.045, 8.279, 1.399], [6.976, 8.569, 4.845], [0.572, 3.175, 3.832], [0.585, 4.337, 6.381], [1.64, 6.823, 0.773], [7.713, 3.014, 0.363], [9.62, 6.867, 9.082], [3.894, 8.546, 6.895], [4.837, 4.278, 6.617], [8.255, 9.185, 9.789], [3.528, 6.146, 7.942], [7.455, 1.206, 2.77], [4.343, 5.915, 3.727], [0.381, 0.586, 4.083], [9.298, 7.627, 3.522], [3.068, 3.494, 4.079], [8.178, 10.958, 4.917], [3.969, 1.575, 5.858], [7.81, 9.527, 7.256], [8.862, 4.808, 6.416], [10.905, 5.751, 4.352], [9.756, 10.253, 2.429], [10.154, 9.396, 4.999], [9.754, 7.907, 0.672], [3.692, 7.962, 9.852], [3.208, 4.122, 1.489], [7.972, 0.246, 0.085], [6.407, 7.466, 8.494], [2.013, 7.587, 4.408], [1.153, 8.457, 9.836], [2.73, 3.477, 7.866], [5.364, 1.691, 0.858], [5.482, 10.191, 10.854], [9.348, 5.279, 0.468], [1.719, 9.448, 2.058], [7.574, 9.301, 2.034], [1.905, 9.781, 7.753], [9.575, 7.405, 6.609], [5.168, 10.68, 3.125], [2.606, 10.582, 10.687], [8.606, 4.237, 3.239], [10.74, 10.519, 0.098], [10.087, 3.778, 8.454], [0.0, 1.943, 1.394], [0.681, 1.55, 9.287], [8.683, 1.326, 8.386], [5.979, 1.533, 9.249], [6.529, 7.49, 0.281], [1.182, 1.393, 6.409], [2.274, 1.447, 2.471], [5.939, 4.487, 1.53], [5.762, 3.072, 3.712], [5.159, 5.305, 9.936]], "Y": [[10.14, 0.321, 5.952], [6.149, 1.005, 4.743]]}}, "run_times": ["melt and quench on the learned potential PET-MAD-S 1.6 (with VASP's single points, to correct its pressure), 6 runs (99 to 102 atoms): 6,703 to 15,864 s each on 4 vCPUs (AMD EPYC).", "r²SCAN+rVV10 relaxation in VASP, 6 runs (99 to 102 atoms): 354 to 2,585 s each on 16 vCPUs (AMD EPYC, Intel Xeon).", "r²SCAN response to a field in VASP, 4 runs (99 to 102 atoms): 3,583 to 4,807 s each on 16 vCPUs (AMD EPYC).", "r²SCAN+rVV10 force constants in VASP, 4 runs (99 to 102 atoms): 1,069 to 1,288 s each on 16 vCPUs (AMD EPYC, Intel Xeon).", "r²SCAN+rVV10 elastic constants in VASP, 6 runs (99 to 102 atoms): 1,744 to 3,958 s each on 16 vCPUs (AMD EPYC, Intel Xeon).", "HSE06 levels in VASP, 4 runs (99 to 102 atoms): 349 to 1,084 s each on 16 vCPUs (AMD EPYC, Intel Xeon).", "r²SCAN optical spectrum in VASP, 4 runs (99 to 102 atoms): 663 to 1,616 s each on 16 vCPUs (AMD EPYC, Intel Xeon).", "r²SCAN response to a field in VASP (again, by damped steps, as the Born charges had missed their sum rule) (99 atoms): 5,552 s on 16 vCPUs (AMD EPYC)."]}